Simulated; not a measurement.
{"subject": "Segregation of Al in place of Cu to the metastable form of the coincidence interface of Al-terminated θ-CuAl2(001) with Ta-terminated WC-type TaN(0001)", "series": ["Guests in place of Cu at the metastable form of the coincidence interface of Al-terminated θ-CuAl2(001) with Ta-terminated WC-type TaN(0001), in which the guest changes", "Al in place of Cu at the interfaces of CuAl2 (θ phase), in which the other material or the faces that meet changes"], "method": "Plane-wave PAW r²SCAN, at a cutoff of 510 eV, with no spin–orbit coupling, zero-point energy or entropy. The periodic cell has 198 sites and one guest for every 1.08 nm² of the interface, 8.5 Å from its images. Its size is fixed, and its second interface, whose atoms are held, is 13.0 Å away across the CuAl2. The learned potential PET-MAD proposed forms at the interface from 45 starts. r²SCAN relaxed 6 of those forms, mostly the likeliest to be lowest. The perfect crystal, in a cell of 96 sites, was searched likewise. A guest beside a vacancy wasn't tried, and a large one may lie lower there. Nor was it tried on the sites of the TaN or inside that, where it may lie lower. Relaxations ran to 0.015 eV/Å, looser than the program's default, on 4 k-points with a Gaussian smearing of 0.25 eV. Each energy is a single point on 22 k-points, at a smearing of 0.15 eV, with a search for lower electronic states, extrapolated to no smearing. In those the program solves a few k-points and interpolates to the rest, which isn't its default, and the search's trials take a coarser mesh. The other cells' meshes are about as dense. The other methods are such single points on r²SCAN's lowest structures, scaled to their own volume of CuAl2: PBEsol (480 eV, lengths × 1.0011) and RPBE (480 eV, lengths × 1.0199). Neighbours are an element's atoms up to 1.25 times as far as its nearest. A Bader charge is left out where the program warned that the basins are ill-defined. A segregation energy is a form's energy less that of the guest's lowest form in the perfect crystal, so a negative one means that the interface binds it. Whether the guest would dissolve or precipitate isn't tested.", "known_errors": "In our tests on 6 cases at interfaces, twice the area moved the lowest segregation energy by 0.04 eV on average (8% of the mean size, and at most 0.11 eV), and the change in the work of separation by 0.07 eV on average (8% of the mean size, and at most 0.18 eV). Harder searches on other potentials found a form over 0.05 eV lower, in the bulk or at the interface, in none of 20 random cases, and on the faces in 4 of 20. None of those tests had a compound wire or SiO2. ", "lab_check": "Too few measurements could be compared to pass or fail our segregation energies at interfaces. Against the only one, a loosely measured enthalpy at Al's interface with Al₂O₃, r²SCAN bound the guest too weakly, by 57% of the measured size.", "clean_interface": {"method": "r²SCAN", "surface_cells_of_wire_and_partner": [3, 15], "angle_between_their_shortest_lattice_vectors_deg": 15.0, "wire_strain_percent": 0, "partner_principal_strains_percent": [0.1, -3.7], "wire_thickness_A": 13.0, "partner_thickness_A": 11.0, "wire_atoms_in_a_full_layer": 18, "wire_atoms_added_at_the_interface": 3, "wires_outer_layers": [{"atoms": 15, "spacing_from_the_partners_first_layer_A": 2.29}], "pairs_across_the_interface": {"Al-N": {"shortest_A": 3.72}, "Al-Ta": {"shortest_A": 2.7, "within_3.49_A": {"pairs_per_nm2": 38.9, "mean_A": 2.84}}, "Cu-N": {"shortest_A": 3.61}, "Cu-Ta": {"shortest_A": 2.63, "within_3.62_A": {"pairs_per_nm2": 2.8, "mean_A": 2.74}}}, "work_of_separation_J_m2": 3.94, "parted_face": "The faces keep the interface's own arrangement or number of atoms, so they aren't both perfect.", "work_of_adhesion_against_a_perfect_face_J_m2": 3.65, "work_of_parting_one_layer_within_the_wire_J_m2": 2.19, "found_by": "learned potentials' searches over translations and the number of the wire's formula units, with the lowest forms relaxed in r²SCAN. The orientation and termination were chosen, and the interface was kept sharp."}, "doubts": ["Some of these results are doubtful; see the notes after them."], "in_the_perfect_crystal": [{"form": "in place of Cu", "r²SCAN": {"site_without_the_guest": {"neighbours": "2 Cu at a mean 2.40 Å and 8 Al at a mean 2.56 Å", "Voronoi_volume_A3": 12.1}, "guest_to_neighbours_A": {"Cu": [2.37, 2.37], "Al": [2.66, 2.66, 2.66, 2.66, 2.66, 2.67, 2.67, 2.67]}, "guest_Voronoi_volume_A3": 13.3, "largest_move_of_the_host_A": 0.11, "guest_Bader_charge_e": 0.19}}], "at_the_interface": [{"form": "in place of Cu, 1.0 Å from the plane (the roomiest site)", "such_places_per_nm2": 0.93, "r²SCAN": {"site_without_the_guest": {"neighbours": "1 Cu at a mean 2.37 Å, 6 Al at a mean 2.76 Å and 3 Ta at a mean 2.74 Å", "Voronoi_volume_A3": 14.9}, "guest_to_neighbours_A": {"Cu": [2.34], "Al": [2.7, 2.81, 2.83, 2.85, 2.89, 3.09, 3.1], "Ta": [2.7, 2.76, 2.83]}, "guest_Voronoi_volume_A3": 16.0, "largest_move_of_the_host_A": 0.2, "segregation_energy_eV": -1.08}}, {"form": "in place of Cu, 2.9 Å from the plane", "such_places_per_nm2": 0.93, "r²SCAN": {"site_without_the_guest": {"neighbours": "3 Cu at a mean 2.44 Å and 7 Al at a mean 2.65 Å", "Voronoi_volume_A3": 13.2}, "guest_to_neighbours_A": {"Cu": [2.32, 2.38, 2.56], "Al": [2.66, 2.69, 2.71, 2.74, 2.8, 2.91, 2.95]}, "guest_Voronoi_volume_A3": 14.8, "largest_move_of_the_host_A": 0.43, "segregation_energy_eV": -0.3}}, {"form": "off its site, 4.0 Å from the plane, with one Cu site left empty 3.0 Å away", "such_places_per_nm2": 0.93, "r²SCAN": {"site_without_the_guest": {"neighbours": "6 Al at a mean 2.46 Å and 2 Cu at a mean 2.59 Å", "Voronoi_volume_A3": 13.6}, "guest_off_that_site_A": 2.95, "guest_to_neighbours_A": {"Cu": [2.45, 2.51, 2.55, 2.72], "Al": [2.59, 2.59, 2.67, 2.72, 2.93, 3.04]}, "guest_Voronoi_volume_A3": 15.0, "largest_move_of_the_host_A": 1.64, "segregation_energy_eV": -0.12}}, {"form": "off its site, 3.1 Å from the plane, with one Cu site (the tightest) left empty 1.9 Å away", "such_places_per_nm2": 0.93, "r²SCAN": {"site_without_the_guest": {"neighbours": "1 Cu at a mean 2.33 Å and 7 Al at a mean 2.46 Å", "Voronoi_volume_A3": 12.6}, "guest_off_that_site_A": 1.88, "guest_to_neighbours_A": {"Cu": [2.52, 2.54, 2.63], "Al": [2.53, 2.61, 2.61, 2.83, 2.85, 3.1]}, "guest_Voronoi_volume_A3": 15.7, "largest_move_of_the_host_A": 1.38, "segregation_energy_eV": 0.0}}, {"form": "off its site, 3.6 Å from the plane, with one Cu site left empty 2.2 Å away", "such_places_per_nm2": 0.93, "r²SCAN": {"site_without_the_guest": {"neighbours": "7 Al at a mean 2.48 Å and 1 Cu at a mean 2.40 Å", "Voronoi_volume_A3": 12.8}, "guest_off_that_site_A": 2.23, "guest_to_neighbours_A": {"Cu": [2.53, 2.6, 2.86], "Al": [2.54, 2.57, 2.57, 2.65, 2.72, 2.96]}, "guest_Voronoi_volume_A3": 15.6, "largest_move_of_the_host_A": 1.62, "segregation_energy_eV": 0.04}}, {"form": "in place of Cu, 2.8 Å from the plane", "such_places_per_nm2": 0.93, "r²SCAN": {"site_without_the_guest": {"neighbours": "7 Al at a mean 2.51 Å and 1 Cu at a mean 2.44 Å", "Voronoi_volume_A3": 13.5}, "guest_to_neighbours_A": {"Cu": [2.4], "Al": [2.53, 2.6, 2.62, 2.63, 2.67, 2.7, 2.83]}, "guest_Voronoi_volume_A3": 15.6, "largest_move_of_the_host_A": 0.26, "segregation_energy_eV": 0.16}}], "lowest_form": {"segregation_energy_eV": {"r²SCAN": -1.08, "PBEsol": -1.06, "RPBE": -0.91}, "agreement": "The methods agree on the sign. In r²SCAN, PBEsol and RPBE the interface binds the guest. They span 0.17 eV, or 16% of the largest."}, "cohesion": {"method": "The cell is parted between its two materials by 13 Å of vacuum, with a dipole correction, and relaxed. The change in the work of separation is the guest's energy on the faces less that in its lowest form at the interface (Rice and Wang's measure), so a positive one strengthens it and a negative one embrittles it. This is ideal brittle parting, with no plasticity, and it matters only as far as the guest gathers there. r²SCAN relaxed 12 of the potential's forms on the faces. The two materials stay joined at the cell's second interface.", "lab_check": "This sort missed its lab check, of the sign of a guest's effect on adhesion. With the guest in the lowest form that counted on either face, r²SCAN (in some cases r²SCAN+rVV10) had the right sign in 12 of 13 cases where it lowers a measured adhesion, and in 6 of 11 where it raises one (3 of 11 before we found values on oxides' faces unsound, and stopped counting them). With the guest kept on the wire's face those were 9 of 13 and 9 of 11. Most of the measurements are loose, and a bare face can be far more reactive than a real one.", "doubts": ["Some of these results are doubtful; see the notes after them."], "with_the_guest_on_the_face_of_the_wire": {"form": "in place of Cu, 1.2 Å beneath the outermost plane of the face of CuAl2, though open to the vacuum", "r²SCAN": {"site_without_the_guest": {"neighbours": "5 Al at a mean 2.47 Å and 2 Cu at a mean 2.49 Å"}, "guest_off_that_site_A": 0.5, "guest_to_neighbours_A": {"Cu": [2.51, 2.67], "Al": [2.62, 2.73, 2.81, 2.83, 2.91]}, "largest_move_of_the_host_A": 1.32, "guest_Bader_charge_e": 0.53, "change_in_work_function_eV": 0.19, "segregation_energy_eV": -0.53}, "change_in_work_of_separation_eV_per_guest": {"r²SCAN": 0.54, "PBEsol": 0.45, "RPBE": 0.51}, "at_this_coverage": {"r²SCAN": {"J_m2": 0.08, "percent_of_the_clean_work": 2.0}}, "agreement": "The methods agree on the sign. In r²SCAN, PBEsol and RPBE it raises the work of this parting, which isn't the easiest. They span 0.09 eV, or 17% of the largest."}, "with_the_guest_on_the_face_of_the_other_material": {"form": "2.1 Å beyond the outermost plane of the face of TaN, with one Cu site left empty on the other face", "r²SCAN": {"site_without_the_guest": {"neighbours": "4 Al at a mean 2.46 Å and 2 Cu at a mean 2.53 Å"}, "guest_to_neighbours_A": {"Ta": [2.69, 2.71, 2.71]}, "largest_move_of_the_host_A": 1.21, "change_in_work_function_eV": -0.42, "segregation_energy_eV": -1.28}, "change_in_work_of_separation_eV_per_guest": {"r²SCAN": -0.21, "PBEsol": -0.09, "RPBE": -0.13}, "at_this_coverage": {"r²SCAN": {"J_m2": -0.03, "percent_of_the_clean_work": -0.8}}, "agreement": "The methods agree on the sign. In r²SCAN, PBEsol and RPBE it lowers the work of separation of the interface. They span 0.12 eV, or 57% of the largest."}, "notes_on_the_results": {"doubts": ["Relaxed again without the guest, the host of the form on the CuAl2 ends in another form, 0.13 eV below the clean parted cell in r²SCAN. The guest's energies there count from that host. If it takes that form only once the guest has gone, they're too high by as much.", "A form on the CuAl2 that relaxed about 0.4 eV lower than the one given there isn't counted, since in it the host slid or rebuilt.", "A form that counts on the faces moves three or more of the host's atoms by over 0.6 Å in this narrow cell, so its energy may depend on the coverage. ", "Relaxed again without the guest, the host of the form on the TaN ends in another form, 0.39 eV below the clean parted cell in r²SCAN. The guest's energies there count from that host. If it takes that form only once the guest has gone, they're too high by as much.", "In r²SCAN, on the faces, the cell without the guest is magnetic, which may be an artefact.", "The clean CuAl2 parts more easily within itself, so this isn't where the joint would break, and its own atoms may also gain by staying on the other face.", "So its faces are metastable, and the value of a guest that disturbs them is unsure by up to about 0.5 eV."]}}, "structure": {"about": "The lowest form at the interface, relaxed in r²SCAN, in Å, from the guest outwards. The interface is normal to z.", "cell": [[6.001, 6.001, 0.0], [-12.001, 6.001, 0.0], [-0.606, -0.121, 23.986]], "atoms": "Al 0.00 0.00 0.00; Cu 0.39 -1.30 -1.91; Al 1.96 1.85 -0.08; Ta -1.16 1.05 2.20; Ta 1.66 0.25 2.19; Al -1.84 -2.12 -0.20; Ta -0.34 -1.76 2.19; Al -0.80 2.71 -0.17; Al -2.78 0.65 -0.07; Al 2.77 -0.80 -0.08; Al 0.92 -2.94 -0.11; Al -0.33 1.05 -2.90; N 0.04 -0.14 3.65; Cu -2.40 2.06 -1.93; Ta 0.84 3.04 2.17; Al 2.53 -0.04 -2.94; Ta -3.13 -0.96 2.17; Al -1.68 -1.89 -3.16; Cu 2.69 -2.40 -1.87; Ta 2.46 -2.55 2.20; Cu 0.48 -0.94 -4.26; Al 1.48 3.18 -2.76; Cu 3.55 2.09 -1.83; Al -3.54 0.08 -2.87; N 2.04 1.86 3.64; N -0.77 2.66 3.65; N -2.77 0.65 3.65; N -1.96 -2.15 3.64; N 2.84 -0.94 3.65; N 0.85 -2.95 3.64; Al 1.05 -3.24 -3.34; Ta 3.66 2.25 2.17; Ta -1.96 3.84 2.14; Al -4.60 -1.47 -0.04; Ta -3.97 1.84 2.15; Ta 4.45 -0.55 2.16; Al -3.61 3.43 -0.20; Al 4.95 0.96 -0.15; Ta 0.46 -4.55 2.15; Al 3.67 -3.78 -0.08; Al -1.48 4.08 -2.99; Cu -2.40 2.05 -4.26; Ta -1.16 1.05 5.09; Ta 1.64 0.25 5.08; Ta -0.36 -1.75 5.08; Al -1.50 0.03 -5.42; Al 1.45 1.06 -5.43; Al -5.58 1.37 -0.17; Al 5.46 -1.80 -0.07; Cu 3.45 1.99 -4.23; Al 4.80 -1.99 -2.87; Ta 0.84 3.05 5.09; Ta -3.16 -0.95 5.09; Cu -5.77 -0.63 -1.82; Al -4.38 3.04 -3.03; N -4.75 -1.36 3.64; N 4.85 1.06 3.63; N -3.57 3.45 3.63; Al 5.37 0.83 -2.89; Ta 2.45 -2.55 5.08; Al -0.36 2.99 -5.42; Al 2.56 -1.89 -5.35; Al -0.50 -3.02 -5.49; Ta -5.95 -0.17 2.20; N 3.65 -3.75 3.64; Cu 3.45 -3.85 -3.97; N 0.04 -0.14 6.53; Ta 5.25 -3.37 2.17; Ta 3.26 -5.36 2.18; Ta 3.65 2.25 5.07; Ta -1.96 3.85 5.08; Al -3.49 -1.95 -5.37; Ta -3.96 1.85 5.08; Cu 0.58 -0.91 -6.68; Ta 4.45 -0.55 5.07; N -5.57 1.44 3.64; Ta 0.45 -4.55 5.07; N 5.64 -1.75 3.63; Al 4.44 -0.05 -5.35; Cu -5.49 -0.94 -4.20; Al -4.54 1.15 -5.31; N 2.04 1.86 6.53; N -0.76 2.65 6.55; Cu 6.80 -1.01 -1.80; N -2.76 0.65 6.55; N -1.96 -2.14 6.53; N 2.84 -0.95 6.52; N 0.84 -2.95 6.52; Al -6.41 1.26 -3.09; Cu -2.40 2.13 -6.63; Al 1.49 -4.90 -5.43; Al -3.35 4.14 -5.32; Al -7.58 -0.57 -0.14; Ta 7.25 -1.36 2.17; Al 7.70 0.33 -0.10; Cu 3.46 1.96 -6.65; Ta -5.96 -0.16 5.09; Cu 6.59 -0.94 -4.20; Al -1.59 -1.83 -7.62; Al -0.48 1.03 -7.94; Ta 5.25 -3.36 5.08; Ta 3.25 -5.36 5.08; Ta 1.64 0.25 7.96; Ta -1.16 1.05 8.01; Ta -0.36 -1.75 7.98; N 4.84 1.05 6.52; N -3.56 3.45 6.53; N -4.76 -1.35 6.55; Al 5.53 -2.95 -5.36; Al -3.43 0.02 -7.55; Cu 3.52 -3.92 -6.50; N 3.65 -3.75 6.53; Al 1.53 -2.98 -7.71; N -7.56 -0.55 3.64; N 7.64 0.25 3.63; Ta 0.84 3.05 8.01; Al 1.55 3.07 -7.92; Ta -3.16 -0.95 8.01; Cu -5.52 -0.98 -6.61; N -5.56 1.45 6.54; Ta 2.45 -2.55 7.97; Al 2.39 0.18 -8.41; N 5.64 -1.75 6.53; Ta 7.24 -1.35 5.07; Al 4.36 -1.77 -7.73; Ta 3.64 2.25 7.97; Ta -1.96 3.85 7.99; Al 8.61 0.11 -2.93; Cu 0.29 -1.26 -9.02; Ta -3.96 1.84 8.00; Ta 4.45 -0.55 7.96; Ta 0.44 -4.55 7.97; Al -7.56 0.08 -5.25; Cu 6.52 -0.92 -6.55; Al -4.47 3.05 -7.58; Al -1.23 3.82 -8.49; N 0.04 -0.16 9.41; Al 5.58 1.08 -7.69; Cu -2.75 1.85 -8.98; N 2.05 1.85 9.41; N 2.84 -0.95 9.37; N -1.96 -2.15 9.42; N -0.77 2.66 9.47; N -2.75 0.64 9.46; N 0.83 -2.95 9.40; Ta -5.96 -0.15 8.00; Al -6.43 1.13 -7.54; N -7.56 -0.55 6.54; Cu 3.84 2.30 -8.99; N 7.64 0.25 6.52; Ta 5.25 -3.35 8.00; Ta 3.25 -5.35 7.98; Cu 3.48 -4.13 -8.88; Cu -5.28 -0.62 -8.96; Al -1.42 0.15 -10.53; N 4.85 1.06 9.40; N -3.57 3.45 9.42; N -4.75 -1.36 9.46; Al 0.75 1.88 -10.52; N 3.65 -3.74 9.44; Ta 7.24 -1.35 7.98; Ta 1.67 0.22 10.82; Ta -0.34 -1.79 10.86; Ta -1.14 1.01 10.94; Cu 1.22 -0.45 -10.98; N -5.56 1.45 9.44; Al -1.01 -2.39 -10.76; N 5.63 -1.76 9.44; Al 1.63 -2.93 -10.62; Cu 6.79 -0.83 -8.90; Al -3.53 -1.97 -10.52; Cu -1.58 2.51 -10.90; Ta 0.88 3.03 10.94; Al 3.69 -1.07 -10.72; Ta 2.42 -2.52 10.84; Ta -3.13 -0.98 10.99; Cu 3.08 1.40 -10.98; Al -4.16 0.76 -10.72; Al 8.85 -0.19 -7.61; Ta 3.68 2.23 10.86; Cu 0.11 4.20 -10.90; Ta 4.41 -0.53 10.84; Al 5.88 -3.26 -9.60; Ta -3.93 1.84 10.89; Ta -1.98 3.87 10.90; Ta 0.44 -4.55 10.92; Al -3.71 3.52 -10.69; Al 5.56 0.98 -10.62; N -7.56 -0.54 9.42; N 7.62 0.27 9.40; Cu 3.96 -3.56 -11.08; Ta -5.95 -0.18 10.89; Ta 3.23 -5.36 10.85; Ta 5.27 -3.38 10.98; Al -6.90 0.33 -10.71; Cu 6.18 -1.34 -11.08; Ta 7.25 -1.34 10.85; Al 8.27 0.37 -10.73"}, "notes_on_the_results": {"doubts": ["The clean interface is only metastable. "]}, "run_times": ["relaxations with the learned potential PET-MAD, which propose the guest's sites, 3 runs (96 to 198 atoms): 76 to 491 s each on 16 vCPUs (AMD EPYC, Intel Xeon).", "r²SCAN relaxation, 2 runs (96 atoms): 94 to 129 s each on 8 vCPUs (AMD EPYC, Intel Xeon).", "r²SCAN single point, with a search for lower electronic states, in the DFT code, 2 runs (96 atoms): 359 to 1,517 s each on 8 vCPUs (AMD EPYC, Intel Xeon).", "PBEsol stresses of the perfect crystal, for its lattice, in the DFT code (6 atoms): 51 s on 16 vCPUs (AMD EPYC).", "PBEsol single point, with a search for lower electronic states, in the DFT code, 2 runs (96 atoms): 186 to 201 s each on 8 vCPUs (AMD EPYC, Intel Xeon).", "RPBE stresses of the perfect crystal, for its lattice, in the DFT code (6 atoms): 49 s on 16 vCPUs (AMD EPYC).", "RPBE single point, with a search for lower electronic states, in the DFT code, 2 runs (96 atoms): 235 to 646 s each on 8 vCPUs (AMD EPYC, Intel Xeon).", "r²SCAN relaxation, 17 runs (198 atoms): 257 to 3,894 s each on 16 vCPUs (AMD EPYC, AMD EPYC 9R45, Intel Xeon).", "r²SCAN relaxation, 15 runs (198 atoms): 20 to 68 s each on one H100.", "r²SCAN single point, with a search for lower electronic states, in the DFT code, 3 runs (198 atoms): 1,102 to 1,710 s each on 16 vCPUs (AMD EPYC).", "r²SCAN single point, with a search for lower electronic states, in the DFT code, in which at least one calculation stopped for want of memory, 2 runs (198 atoms): 986 to 1,534 s each on 16 vCPUs (AMD EPYC).", "r²SCAN single point, with a search for lower electronic states, in the DFT code, 7 runs (198 atoms): 62 to 508 s each on one H100.", "r²SCAN single point, with a search for lower electronic states, in the DFT code, 2 runs (198 atoms): 58 to 482 s each on one H200.", "PBEsol single point, with a search for lower electronic states, in the DFT code, 5 runs (198 atoms): 32 to 109 s each on one H100.", "PBEsol single point, with a search for lower electronic states, in the DFT code, 2 runs (198 atoms): 38 to 74 s each on one H200.", "RPBE single point, with a search for lower electronic states, in the DFT code, 5 runs (198 atoms): 35 to 217 s each on one H100.", "RPBE single point, with a search for lower electronic states, in the DFT code, 2 runs (198 atoms): 30 to 178 s each on one H200.", "r²SCAN relaxation (198 atoms): 26 s on one H200."]}